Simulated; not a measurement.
{"formula": "MgMoO4", "space_group": "C2/c", "property": "Seebeck coefficient against doping and temperature", "of": {"carriers": "electrons"}, "method": {"name": "Boltzmann equation at a constant relaxation time, on HSE06's bands with spin–orbit coupling, as our own script fitted them to its levels and r²SCAN's", "program": "The DFT code and BoltzTraP2 26.3.1", "known_error": "In our only tests with gaps over 1 eV in r²SCAN, on three oxides and TiCoSb, whose gaps reach 2.2 eV, it fell short of all 14 measured coefficients, typically by a third."}, "notes": ["BoltzTraP2 interpolated the bands from 174 k-points that symmetry leaves distinct, and misses further points near the edges by about 1 meV.", "Each mass is that of one parabolic band with as many electrons and the same conductivity or Seebeck coefficient.", "The values without an axis are for grains of all orientations side by side. In so low a symmetry the axes are the conductivity's principal ones, which are found anew at each doping and temperature.", "While one sign of carrier conducts, the coefficient depends on how the relaxation time changes with energy, and not on its length. The second set of values has scattering in proportion to the density of states, which in doped crystals missed measurements by more, nearly always falling short, and sometimes had the wrong sign.", "The highest power factor is sought among the dopings of 10¹⁷ to 10²¹ per cm³ that give the coefficient the carriers' own sign, and leave the Fermi level within 0.5 eV of the gap.", "Doping only moves the Fermi level in the static crystal's bands, which is crude at 10²¹ per cm³. Phonon drag and polarons are left out, and whether the crystal can be so doped or so heated isn't calculated.", "The remaining notes are on the crystal's structure and ground state.", "In a wide-gap oxide of Ti, V, Nb, Ta, Mo or W, the gap in r²SCAN+rVV10 is typically 0 to 15% below the measured edge of absorption, by our tests."], "caution": "The crystal's structure or ground state is in some doubt; see the notes after the results.", "structure": {"cell": {"a": 6.279, "b": 12.014, "c": 4.828, "beta": 130.02}, "sites": [["Mg", "4e", 0, 0.0901, 0.25], ["Mo", "4e", 0, 0.5992, 0.25], ["O", "8f", 0.2171, 0.3175, 0.7317], ["O", "8f", 0.2441, 0.4587, 0.2203]], "relaxed_in": "r²SCAN+rVV10", "starting_structure": "a calculated one from the Alexandria database"}, "values": {"net_doping_per_cm3": [1e+18, 1e+19, 1e+20, 1e+21], "seebeck_coefficient_microvolt_per_K": {"300 K": [-610, -412, -221, -71], "600 K": [-697, -499, -303, -123], "900 K": [-745, -547, -349, -160]}, "seebeck_coefficient_with_scattering_by_density_of_states_microvolt_per_K": {"300 K": [-558, -361, -175, -38], "600 K": [-644, -446, -251, -75], "900 K": [-691, -492, -295, -107]}, "seebeck_coefficient_by_axis_microvolt_per_K": {"best conducting": {"300 K": [-609, -411, -219, -70], "600 K": [-694, -496, -300, -120], "900 K": [-740, -541, -344, -154]}, "second": {"300 K": [-608, -410, -218, -67], "600 K": [-692, -494, -298, -136], "900 K": [-740, -542, -345, -175]}, "third": {"300 K": [-616, -419, -227, -78], "600 K": [-708, -510, -314, -117], "900 K": [-759, -561, -364, -157]}}, "conductivity_over_relaxation_time_1e18_per_ohm_m_s": {"300 K": [0.012, 0.12, 1.1, 10], "600 K": [0.01, 0.1, 1.0, 9.2], "900 K": [0.0088, 0.087, 0.86, 7.6]}, "conductivity_over_relaxation_time_by_axis_1e18_per_ohm_m_s": {"best conducting": {"300 K": [0.017, 0.17, 1.7, 15], "600 K": [0.015, 0.15, 1.5, 13], "900 K": [0.013, 0.13, 1.2, 11]}, "second": {"300 K": [0.0096, 0.096, 0.94, 8.2], "600 K": [0.0084, 0.084, 0.83, 7.2], "900 K": [0.0069, 0.069, 0.68, 6.3]}, "third": {"300 K": [0.0079, 0.079, 0.79, 7.7], "600 K": [0.0076, 0.076, 0.76, 7.2], "900 K": [0.0068, 0.068, 0.68, 5.9]}}, "fermi_level_above_the_conduction_band_bottom_eV": {"300 K": [-0.12, -0.06, 0.01, 0.13], "600 K": [-0.29, -0.18, -0.05, 0.11], "900 K": [-0.5, -0.32, -0.14, 0.07]}, "conductivity_mass_in_electron_masses": {"300 K": [2.4, 2.4, 2.5, 2.7], "600 K": [2.7, 2.7, 2.7, 3.1], "900 K": [3.2, 3.2, 3.3, 3.7]}, "seebeck_mass_in_electron_masses": {"300 K": [2.5, 2.5, 2.5, 2.4], "600 K": [2.4, 2.4, 2.4, 2.3], "900 K": [2.3, 2.3, 2.3, 2.2]}, "highest_power_factor_over_relaxation_time_1e10_W_per_m_K2_s": {"300 K": 6.5, "600 K": 15, "900 K": 20}, "doping_at_that_power_factor_per_cm3": {"300 K": 3e+20, "600 K": 6e+20, "900 K": 8e+20}, "seebeck_coefficient_at_that_power_factor_microvolt_per_K": {"300 K": -139, "600 K": -162, "900 K": -175}, "gap_of_these_bands_eV": 4.42}, "ground_state": {"method": "r²SCAN+rVV10", "program": "dft", "energy_above_hull_meV_per_atom": 45, "magnetic_order": "none"}, "notes_on_the_results": {"notes": ["The bands are r²SCAN's, corrected by a fit to HSE06's own levels at 45 k-points. Near the edges the fit misses a point that is left out of it by about 2 meV, on average.", "The bands have a gap of 4.42 eV, against a gap of 3.37 eV in r²SCAN with spin–orbit coupling.", "Within 0.3 eV of their bottom, the conduction bands have minima at Γ (one valley).", "The remaining notes are on the crystal's structure and ground state.", "The crystal lies 45 meV per atom above another structure of this formula, one built by analogy with a form of ZnMoO₄, in space group P2/c.", "Another structure of this formula, a measured one (COD 2300504) in space group C2/m, lies 27 meV per atom below the crystal."]}, "run_times": {"this_property": ["r²SCAN single point, 2 runs (12 atoms): 9 s (60 k-points) and 15 s (252 k-points) on 4 vCPUs (AMD EPYC).", "r²SCAN single point with band energies (12 atoms, 60 k-points, bands at 139 k-points): 10 s on 16 vCPUs (AMD EPYC).", "r²SCAN single point with band energies (12 atoms, 60 k-points, bands at 20 k-points): 9 s on 4 vCPUs (AMD EPYC).", "r²SCAN+SOC single point with band energies, 4 runs (12 atoms, 60 k-points): from 9 s (bands at 14 k-points) to 27 s (bands at 112 k-points) on 16 vCPUs (Intel Xeon), summing to 66 s.", "Gaussian-process model of a hybrid's correction to the bands, 3 runs: 1 to 2 s each on 4 vCPUs (Intel Xeon), summing to 5 s.", "HSE06+SOC single point with band energies, 2 runs (12 atoms, 36 k-points, light settings): 30 s (bands at 18 k-points) and 73 s (bands at 13 k-points) on 16 vCPUs.", "BoltzTraP2, band interpolation and Boltzmann transport (12 atoms, 11 bands, 174 irreducible k-points): 7 s on 4 vCPUs (Intel Xeon).", "BoltzTraP2, band interpolation and search for valleys (12 atoms, 11 bands, 174 irreducible k-points): 3 s on 4 vCPUs (Intel Xeon).", "Together these used 51 vCPU-minutes."]}}